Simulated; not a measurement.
{"fragment": "RuH2(PF3)4", "formula": "RuP4H2F12", "covered_by": "C2H5*, 7 in the cell, or 4.3 a nm²", "face": "RuAl(100)", "about": "Part of a network of reactions for the thermal atomic layer deposition of RuAl on itself. The slab was cut from the crystal at rev-vdW-DF2's lattice (a = 2.993 Å), and is 8.8 Å thick, with its lowest 57% of atoms held and Al outermost. In rev-vdW-DF2 it had the lowest surface energy of 8 endings of 5 low-index faces that aren't polar, each in its smallest cell, at chemical potentials midway between those of the film's equilibria with its two neighbouring solids. In rev-vdW-DF2's tests of this slab with Cl, CO and an adatom, a finer k-mesh than the energies' moved an energy of adsorption by up to 0.02 eV (0.9%), a wider cell (where the site was the same) by 0.02 eV (0.9%), and more held layers by 0.02 eV (1.2%), where the percentages are of those energies' mean size.", "method": "Plane-wave PAW DFT in our DFT code. rev-vdW-DF2 made the structures and vibrations, from starts that learned potentials proposed, and r²SCAN+rVV10, optB88-vdW and RPBE are single points on those structures. optB88-vdW is close kin to rev-vdW-DF2, so their agreement shows little. RPBE has no dispersion, so it binds large fragments too weakly, to the slab and to each other. A star marks what is adsorbed. Energies are electronic, with no zero-point energy unless they say so. PET-MAD ran with D3 dispersion. The slab is Al72Ru54, with its lowest 72 atoms held, in a cell of 1.61 nm² by 32.5 Å, with a dipole correction. Its k-mesh is 2×2 shifted for structures and 3×3 for energies, which are extrapolated from a Gaussian smearing of 0.2 eV. Each energy had a search for lower electronic states. rev-vdW-DF2's also tested for a magnet, and the other methods have spin only where it found one. In a bond or a structure the slab's atoms are marked (s) and the layer's (l), and z is from the slab's highest atom under the layer alone. Atoms count as bonded within 1.22 times the sum of their covalent radii plus 0.1 Å, and hollows of different stacking aren't told apart. Wavenumbers are with the slab held still, so by the reduced mass the stretch of a bond to one of its atoms is too low, by up to about half where that atom is much the lighter. The layer is held still too, so the stretch of a heavy atom's bond to one of its light atoms can be several times too low. The layer's copies are spectators, and whatever the equation names is added to them. Every structure has that same count, which stay whole on the slab but are arranged anew, and its energy is taken against the layer alone, as its own search arranged it, which needn't be the lowest way. What is added can squeeze the spectators into the rest of a small cell, which can cost more than on a wide face at this coverage. Only a metal atom that is added, bare or in a complex, may bond to spectators, and not if one of its ligands is their like. Any other bond to one counts as another species, and so as another step. Whether such a layer would form, or last at a process's temperature, isn't tested here.", "the_layer_alone_in_rev-vdW-DF2": {"copies_by_their_bonds": {"C to 1 Al": 7}}, "known_errors": ["Against 9 binding energies of H, O and small molecules on Ru, Rh and Ir, derived from measurements, the mean absolute error was 0.33 eV (29% of the mean size) in rev-vdW-DF2, 0.49 (43%) in r²SCAN+rVV10, 0.33 (29%) in optB88-vdW and 0.29 (25%) in RPBE. In rev-vdW-DF2, all of them were too strong. RPBE's error is mostly that of NH₃ and two alkanes, which it binds too weakly or not at all. In rev-vdW-DF2, 7 differences between them of over 0.2 eV (0.61 on average) were 25% off, and 100% had the right sign. So rev-vdW-DF2 missed our pass mark (0.2 eV and 25%, with differences under 50% off and 85% right in sign). Trends between faces are barely tested. No measured case had a halogen, a precursor or a large ligand, or was on Mo or a compound.", "In all 26 whole reactions that were checked against tabulated enthalpies (of metal halides, carbonyls and RuO₄), all four methods put the way from the gaseous precursor to the film too far uphill, by a mean 1.6 to 1.9 eV a molecule (47% to 57% of the mean size). Their spread doesn't show this error, and how it's shared among the steps is unknown.", "That check is of clean faces. Among spectators only two values were checked, water's binding among O on Ru and CO's barrier to burning among O on Rh (with 0.44 of a layer, against the measured 0.5), and the mean absolute error was 0.18 eV (20% of the mean size) in rev-vdW-DF2, 0.33 (37%) in r²SCAN+rVV10, 0.18 (21%) in optB88-vdW and 0.27 (30%) in RPBE. These are too few for a pass.", "A lower arrangement may exist. A fragment that is no step's reactant has seldom had such a start.", "Of 161 random states and tops on covered faces, a search twice as long from another seed found one lower by over 0.1 eV for 29 (18%), by 1.12 eV at most, and only a higher one for 25. It found one for 1 of the 2 that had none.", "In 14 random cases with no spin in the narrower cells, VASP's r²SCAN+rVV10 gave the saddles' heights over their two ends within 0.008 eV of this program's on average (1.0% of their mean size), and 0.04 eV at worst."], "search": "The learned potential PET-MAD relaxed 56 starts, and then 32 changes to the lowest. The starts brought the free molecule down onto the layer or into a hole in it, or took its poses from the clean face, so a lower form may lie behind a barrier. One more had DFT's state on the clean face, held while the spectators settled. Another learned potential relaxed the lowest again. DFT relaxed 6 of the proposed structures.", "reaction": "RuH2(PF3)4(g) → RuH2(PF3)4*", "its_energy_eV": {"covered": {"rev-vdW-DF2": -0.5, "r²SCAN+rVV10": -0.58, "optB88-vdW": -0.75, "RPBE": 0.33, "range": "1.08 eV, 200% of their mean size (0.25 eV without RPBE)", "signs": "differ, but only by RPBE's"}, "clean": {"rev-vdW-DF2": -0.64, "r²SCAN+rVV10": -0.71, "optB88-vdW": -0.83, "RPBE": 0.33}}, "in_rev-vdW-DF2": {"bonded": "it lies clear of the slab", "bonded_on_the_clean_face": "no bond to the slab", "bonds_to_the_slab_Å": "none, and the nearest contact is 4.04 Å", "own_bonds_Å": {"Ru1–P3": 2.23, "F2–P3": 1.57, "P3–F4": 1.58, "P3–F5": 1.57, "Ru1–P7": 2.26, "F6–P7": 1.57, "P7–F8": 1.58, "P7–F9": 1.58, "Ru1–P11": 2.23, "F10–P11": 1.57, "P11–F12": 1.57, "P11–F13": 1.57, "Ru1–P15": 2.26, "F14–P15": 1.58, "P15–F16": 1.58, "P15–F17": 1.57, "Ru1–H18": 1.65, "Ru1–H19": 1.65}, "bader_charge_e": -0.04, "bader_charges_e": {"Ru1": 0.16, "F2": -0.79, "P3": 2.44, "F4": -0.79, "F5": -0.79, "F6": -0.8, "P7": 2.38, "F8": -0.79, "F9": -0.79, "F10": -0.79, "P11": 2.43, "F12": -0.81, "F13": -0.79, "F14": -0.79, "P15": 2.38, "F16": -0.79, "F17": -0.79}, "work_function_eV": {"the_layer_alone": 4.21, "with_it": 4.25}, "wavenumbers_cm-1": "17 17 21 22 24 29 32 35 40 47 52 60 64 70 73 170 174 184 205 209 210 214 216 220 283 293 296 339 344 349 362 364 366 373 380 480 482 488 510 587 629 694 733 807 813 816 824 832 835 845 849 855 855 868 900 1907 1924", "to_the_nearest_spectators_Å": ["F4–H(l) 2.63", "F12–H(l) 2.67", "F13–H(l) 2.73"], "structure_Å": "Ru1 0.00 0.00 5.94; F2 3.01 1.00 5.22; P3 2.21 0.11 6.23; F4 3.10 -1.18 6.15; F5 2.79 0.71 7.57; F6 0.47 -3.07 4.77; P7 -0.21 -2.25 5.93; F8 0.35 -3.09 7.14; F9 -1.65 -2.91 5.86; F10 -2.73 1.80 5.72; P11 -1.93 0.63 5.03; F12 -1.89 1.24 3.58; F13 -3.12 -0.37 4.83; F14 0.16 -0.43 9.24; P15 -0.62 0.32 8.10; F16 -2.09 -0.06 8.55; F17 -0.58 1.77 8.71; H18 0.23 1.62 5.74; H19 0.50 -0.10 4.38; H(l) 3.91 -1.07 3.65; H(l) 0.46 1.76 2.44; H(l) -5.20 1.01 3.74"}, "doubts": ["Some of these results are doubtful; see the notes after them."], "notes_on_the_results": {"doubts": ["In rev-vdW-DF2 1 of 6 starts of RuH2(PF3)4* didn't stay as they were. The lowest of those became RuH2(PF2)(PF3)3* + F*, 1.27 eV below the given state, which may be short-lived.", "In rev-vdW-DF2 3 of 4 starts of RuH2(PF3)4* on the clean face didn't stay as they were. The lowest of those became RuH2(PF2)2(PF3)2* + 2 F*, 5.17 eV below the given state, which may be short-lived."]}, "run_times": ["a search for a fragment's layers with the learned potential PET-MAD (252 atoms): 12,454 s on 16 vCPUs (Intel Xeon).", "anneals by molecular dynamics, and relaxations with a learned potential, and not DFT (175 atoms): 81 s on one shared H100.", "relaxations with a learned potential, and not DFT, 2 runs (175 to 194 atoms): 2 s each on one shared H100.", "rev-vdW-DF2 relaxation of a slab in our DFT code, 10 runs (175 to 194 atoms): 168 to 3,463 s each on 16 vCPUs (AMD EPYC, Intel Xeon).", "rev-vdW-DF2 single point on a slab in our DFT code, with a search for lower electronic states, 3 runs (175 atoms): 61 to 842 s each on 16 vCPUs (AMD EPYC, Intel Xeon).", "a search for a fragment's poses with the learned potential PET-MAD (145 atoms): 1,086 s on 16 vCPUs (AMD EPYC).", "a search for a fragment's poses among spectators with the learned potential PET-MAD (194 atoms): 1,544 s on 16 vCPUs (Intel Xeon).", "a search for spectators' places around a held fragment with the learned potential PET-MAD (194 atoms): 373 s on 16 vCPUs (AMD EPYC).", "r²SCAN+rVV10 single point on a slab in our DFT code, with a search for lower electronic states, 2 runs (175 to 194 atoms): 386 to 505 s each on 16 vCPUs (AMD EPYC).", "optB88-vdW single point on a slab in our DFT code, with a search for lower electronic states, 2 runs (175 to 194 atoms): 112 to 154 s each on 16 vCPUs (AMD EPYC).", "RPBE single point on a slab in our DFT code, with a search for lower electronic states, 2 runs (175 to 194 atoms): 101 to 172 s each on 16 vCPUs (AMD EPYC, Intel Xeon).", "a run of our DFT code that needed more memory (194 atoms): 385 s on 16 vCPUs (Intel Xeon).", "rev-vdW-DF2 single point on a slab in our DFT code, with a search for lower electronic states (194 atoms): 250 s on 32 vCPUs (AMD EPYC).", "rev-vdW-DF2 force constants of an adsorbate by finite differences in our DFT code, 4 runs (194 atoms): 683 to 1,710 s each on 16 vCPUs (AMD EPYC, Intel Xeon)."]}